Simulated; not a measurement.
{"formula": "FeSnF4", "space_group": "P2_1/c", "property": "relaxed structure and formation energy", "method": {"name": "r²SCAN+U (U = 2.5 eV on Fe)", "program": "dft", "known_error": "On oxides and halides with a U in our tests, it missed measured formation enthalpies by 0.03 eV per atom and volumes by 1% on average. Its competing phases and elements may have used any of our builds. Put on one zero, their energies agreed within 0.13 meV per atom in nine of ten, but about one magnetic run in fifty ended in another state."}, "notes": ["A learned potential took the relaxation's first steps, and DFT finished it. No distortion of lower symmetry was looked for, except any that an order of spins or orbitals brings, so the crystal may be unstable against one.", "The values with spin–orbit coupling rest on a further run, with no atom moved and the spins started along c. All the others leave it out.", "The hull is built from a list of measured and predicted phases of these elements, in the same method. Most of those were relaxed by a learned potential and then loosely by DFT, which in a few left the potential's cell as it was.", "The energies of the metals with a U, and of O₂, F₂ and Cl₂, each have a shift that is fitted to measured formation enthalpies.", "In our tests on fluorides of Cr and Co, the method favoured the metal's higher valence by about 0.2 eV per metal atom, which bears on the energy above the hull.", "A label such as F1 counts that element's sites, in the structure's order.", "The formation energy is relative to Fe's fitted energy, grey Sn and F₂'s fitted energy.", "In our tests on five chlorides and bromides, the gap in r²SCAN with a U was up to 1.5 eV too narrow. We have tested no fluoride, whose gap may be several eV too narrow.", "r²SCAN+U can choose the wrong magnetic order, or give one to a crystal that really has none."], "caution": "Some of these results are doubtful; see the notes after them.", "values": {"formation_energy_eV_per_atom": -2.376, "energy_above_hull_meV_per_atom": 102, "band_gap_eV": 2.34, "gap_is_direct": false, "least_direct_gap_eV": 2.5, "density_g_per_cm3": 4.94, "volume_Å3_per_atom": 14.04, "magnetic_order": "antiferromagnetic", "kind_of_order_is_decided_in_this_method": true, "net_moment_μB_per_formula_unit": 0.0, "formation_energy_with_spin_orbit_eV_per_atom": -2.369, "band_gap_with_spin_orbit_eV": 2.31, "dimensions_of_bonding": 3, "is_polar": false, "nearest_neighbours_Å": {"Fe–F": 1.98, "Sn–F": 2.35}, "neighbours": {"Fe": "6 F (2 at 1.98, 2 at 2.14 and 2 at 2.21 Å) [FeF₆ octahedron, uneven bonds, angles 81 to 99°]", "Sn": "6 F (2 at 2.35, 2 at 2.43 and 2 at 2.50 Å) [SnF₆ octahedron, angles 76 to 104°; 2 more F at 3.00 Å]", "F1": "2 Fe at 2.14 and 2.21 Å (129° apart) and 1 Sn at 2.50 Å", "F2": "1 Fe at 1.98 Å and 2 Sn at 2.35 and 2.43 Å"}, "shortest_distances_of_other_pairs_Å": {"Fe–Sn": 3.78, "Fe–Fe": 3.93, "Sn–Sn": 3.93}, "lowest_mixture_of_other_formulas": [{"formula": "FeF2", "space_group": "P4_2/mnm", "share_of_atoms": 0.5, "formation_energy_eV_per_atom": -2.537, "structure_is_from": "the Materials Project"}, {"formula": "SnF2", "space_group": "Pbcn", "share_of_atoms": 0.5, "formation_energy_eV_per_atom": -2.42, "structure_is_from": "our own calculations"}], "energy_above_that_mixture_meV_per_atom": 102}, "structure": {"cell": {"a": 5.449, "b": 5.648, "c": 5.479, "beta": 92.49}, "sites": [["Fe", "2a", 0, 0, 0], ["Sn", "2d", 0.5, 0, 0.5], ["F", "4e", 0.1512, 0.1925, 0.7052], ["F", "4e", 0.3171, 0.6431, 0.6147]], "relaxed_in": "r²SCAN+U (U = 2.5 eV on Fe)", "before_relaxation": {"source": "a calculated one from the Alexandria database", "space_group": "P2_1/c", "cell": {"a": 5.559, "b": 5.661, "c": 5.571, "beta": 92.35}, "sites": [["Fe", "2a", 0, 0, 0], ["Sn", "2d", 0.5, 0, 0.5], ["F", "4e", 0.149, 0.1883, 0.706], ["F", "4e", 0.3168, 0.6438, 0.6217]]}}, "notes_on_the_results": {"notes": ["Through its 6 F, Fe shares corners with 4 Fe (Fe–F–Fe 129°) and 8 Sn. Through its 6 F, Sn shares corners with 8 Fe and 4 Sn (Sn–F–Sn 111°).", "Another structure of this formula, one from Alexandria in space group P-1, lies 84 meV per atom below the crystal. That structure has a formation energy of −2.460 eV per atom and 14.0 Å³ per atom, and is listed with 12 atoms in its primitive cell. On its own mesh of k-points, that structure's gap is 2.6 eV in r²SCAN+U (a full calculation may find another magnetic order, and a gap that differs by about 1 eV).", "The SnF₂ in the mixture lies 4 meV per atom below a measured form, which is in space group C2/c (COD 1523455).", "Occupations of the d shells' natural orbitals, out of 1 for each spin, with U = 2.5 eV on Fe: Fe, majority 1.00 × 4, 0.99 and minority 0.99, 0.10, 0.06, 0.03, 0.02.", "The electrons with a U may settle in several states, and this is the lowest that a search found in this cell.", "The band gap is indirect, from the zone-boundary point k = (0.5, 0.5, −0.5) to the zone-boundary point k = (0.5, 0, 0). The least direct gap lies at the zone-boundary point k = (0.5, 0, 0). Here k is in the reciprocal axes of the conventional cell."]}, "run_times": {"relaxation_and_ground_state": ["The learned potential PET-OMat, first guess at the structure, which DFT may not use (12 atoms): 11 s on 4 vCPUs (AMD EPYC).", "r²SCAN+U single point, 17 runs: from 6 s (12 atoms, 54 k-points, light settings) to 26 s (24 atoms, 30 k-points, spin-polarised, light settings) on 4 vCPUs (AMD EPYC), summing to 4.8 min.", "r²SCAN+U single point, 6 runs (spin-polarised): from 11 s (24 atoms, 3×3×3 k-mesh, light settings) to 30 s (12 atoms, 250 k-points) on 16 vCPUs (AMD EPYC), summing to 93 s.", "r²SCAN+U search for the lowest filling of the orbitals, 2 runs (12 atoms, 3×3×3 k-mesh, spin-polarised, light settings): 31 s to 2.4 min each on 4 vCPUs (AMD EPYC).", "r²SCAN+U relaxation (12 atoms, 48 k-points, spin-polarised, 7 steps): 12 s on 16 vCPUs (AMD EPYC).", "r²SCAN+U single point with band energies, 2 runs (12 atoms, 250 k-points, spin-polarised): 18 s (bands at 29 k-points) and 22 s (bands at 195 k-points) on 16 vCPUs (AMD EPYC).", "r²SCAN+U single point with band energies (12 atoms, 36 k-points, bands at 17 k-points, spin-polarised): 16 s on 4 vCPUs (AMD EPYC).", "r²SCAN+U+SOC single point with band energies (12 atoms, 36 k-points, bands at 17 k-points): 12 s on 16 vCPUs (AMD EPYC).", "Together these used 74 vCPU-minutes."]}}